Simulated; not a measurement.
{"formula": "ThNAt", "space_group": "P4/nmm", "property": "refractive index and optical absorption", "method": {"name": "r²SCAN+rVV10 by independent particles, moved to HSE06's gap, without excitons, local fields, phonons or spin–orbit coupling", "program": "dft", "known_error": "In our tests on 54 crystals with direct gaps over 1.2 eV, it missed the refractive index measured below the gap by 3% on average, while Abbe numbers were about a quarter too high, and absorption near the edge was often only half the measured."}, "notes": ["Local fields would lower the index and the absorption most for light polarised perpendicular to its layers. In our tests on four layered semiconductors, that index less the one within the layers was 0.2 to 0.6 too high, so a large birefringence may be half the real one, and a small one many times too small or of the wrong sign. If p, d or f levels of At form a band edge, spin–orbit coupling mixes them, which can brighten a weak or forbidden transition, though not one that parity forbids, and can shrink the spread between polarisations.", "The onsets rest on HSE06's gap, which is too narrow in such halides, and leave out excitons, which lower a real edge and so take back part of that error. In our tests on five, that gap lay from 1.5 eV under the measured edge of absorption to 0.3 above it.", "The remaining notes are on the crystal's structure and ground state.", "Nearly all the compounds of At from which the hull is built are copies of like elements' compounds, so a missing competing phase is likelier than usual.", "Spin–orbit coupling, left out unless a result names it, is strong in At. In our r²SCAN tests it raised four astatides' formation energies by 0.2 eV per At atom, lowered KAtF₄'s by as much, and narrowed the astatides' gaps by up to 0.9 eV.", "The gap in r²SCAN+rVV10 is typically 20 to 30% too narrow, by our tests.", "With spin–orbit coupling a gap in r²SCAN+rVV10 is usually too narrow, so it needn't be nearer the real one than the gap without."], "caution": "Some of these results are doubtful; see the notes after them.", "values": {"refractive_index_at_long_wavelengths": 2.48, "electronic_permittivity": 6.14, "refractive_index_at_589_nm": 2.6, "refractive_index_at_589_nm_by_polarisation": {"across c": 2.64, "along c": 2.5}, "birefringence_at_long_wavelengths": 0.121, "birefringence_at_589_nm": 0.14, "abbe_number": 17, "onset_of_direct_absorption_at_1_per_μm_eV": 4.07, "onset_above_band_gap_eV": 0.53, "onset_of_direct_absorption_at_10_per_μm_eV": 4.31, "direct_absorption_at_589_nm_per_μm": 0, "efficiency_of_an_ideal_solar_cell_0.5_μm_thick_by_direct_absorption_percent": 0.1}, "structure": {"origin_choice": 2, "cell": {"a": 4.134, "c": 9.618}, "sites": [["Th", "2c", 0.25, 0.25, 0.1169], ["N", "2a", 0.75, 0.25, 0], ["At", "2c", 0.25, 0.25, 0.6655]], "relaxed_in": "r²SCAN+rVV10", "starting_structure": "a guess, made by putting other elements into another crystal's structure, with its cell estimated from like compounds, by learned potentials and a fit to DFT's volumes"}, "ground_state": {"method": "r²SCAN+rVV10", "program": "dft", "energy_above_hull_meV_per_atom": 0, "magnetic_order": "none"}, "notes_on_the_results": {"notes": ["Every transition is moved up by 0.63 eV, which makes the least direct gap 3.53 eV, as in HSE06. That is also its band gap.", "The transition across r²SCAN+rVV10's least direct gap, at Γ, is forbidden or nearly so: its Kane energy 2|p|²/m is under 0.01 eV. The first transition at that point whose mean Kane energy is 1 eV or more lies 0.60 eV higher.", "Direct absorption that is under 1 per μm, but can still matter in a thick piece, begins at the least direct gap of 3.53 eV.", "Some polarisation reaches 1 per μm at 4.02 eV, and at 4.38 eV all of them do, a spread of 0.36 eV. By axis, it is first reached at 4.02 eV across c and 4.38 eV along c.", "Up to 11 eV, the mean ε₂, smoothed by 0.1 eV, has peaks of 13 at 5.7 eV and 5.8 at 9.4 eV.", "Spin–orbit coupling, which is left out, narrows the least direct gap by 0.82 eV, and may move the onsets by as much. The Abbe number would be lower, with the edge so near to blue light. A solar cell's efficiency could be far from this one."]}, "run_times": {"this_property": ["HSE06 single point with band energies (6 atoms, 64 k-points, bands at 1 k-point): 20 s on 16 vCPUs (Intel Xeon).", "r²SCAN+rVV10 single point with independent-particle optics, 2 runs (6 atoms, 100 k-points): 23 s (1 k-point for the optics, 38 empty bands) and 3.5 min (54 empty bands, k·p interpolation between the k-points) on 4 vCPUs (Intel Xeon).", "Together these used 21 vCPU-minutes."]}}